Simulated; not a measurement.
{"series": "Crystals of M(C5H2F7N2)2 (C5H2F7N2 is N=C(C(F)=C([NH-])C(F)(F)F)C(F)(F)F)", "what_changes": "the metal M, or the crystal's form", "about": "These values are gathered from the members' own records, and the series may have further members that aren't given here. A pair of members is compared in the methods that have both. The methods disagree on it if two put it in opposite orders, each by more than any stated margin, and it's otherwise too close to tell if one is within that margin. Signs are counted likewise. A percentage is null where the mean size is within the margin. Agreement between methods doesn't show that they're right.", "quantities": [{"quantity": "the static energy of sublimation, in kJ/mol", "methods_and_checks": ["Plane-wave PAW DFT in VASP 6.6.1, at 520 eV, without spin–orbit coupling. rev-vdW-DF2 relaxed the crystal, with its cell and in its starting symmetry unless a mode at Γ proved clearly unstable, and the free molecule. r²SCAN-D4, r²SCAN+rVV10 and, in all but the dearest crystals, PBE0-D4 are single points on those structures. The compound is taken to stay this crystal and to evaporate whole: melting, other crystal forms, the loss of a ligand and decomposition weren't calculated, so a value doesn't show that it can be sublimed. In a check against measurements, rev-vdW-DF2 met our marks for enthalpies and temperatures, but missed our mark for changes between like compounds. They're mostly halides, carbonyls, cyclopentadienyls and β-diketonates, with no amide or alkoxide. Some vibrations, single points and gases' shapes were redone after its first scores. On 69 measured crystals the enthalpy's mean error was 13% in rev-vdW-DF2, 13% in r²SCAN-D4, 19% in r²SCAN+rVV10 and 11% in PBE0-D4, with biases of +8%, +3%, +17% and +3%. Part of that is the measurements', as two of one compound differ by 13% on average, in the 39 that have several. In rev-vdW-DF2 the change between 92 like pairs was off by 14 kJ/mol (81% of its mean size), with the right sign in 40 of the 53 changes of 10 kJ/mol or more. On 29, the kelvins at which a measured pressure is reached were off by 8%, 12%, 8% and 12%, in that order of methods, and the pressures by a mean 1.0, 1.6, 1.0 and 1.7 powers of ten. For the 16 metal-organics, hypothetical packings included, log10 of the calculated pressure over the measured one averaged +1.2, +1.9, +0.1 and +2.4, and 9 M(acac)3's entropies of sublimation were 12 to 20% too high, which r²SCAN+rVV10's high enthalpies offset. Hypothetical packings were off by 24% in 25 enthalpies and 15% in 6 temperatures, in rev-vdW-DF2. The worst temperature, ZrBr4's, was off by -44%."], "members": [{"member": "Cu(C5H2F7N2)2 in P-1, COD 4330574", "rev-vdW-DF2": 117.7, "r²SCAN-D4": 124.1, "r²SCAN+rVV10": 147.6}, {"member": "Cu(C5H2F7N2)2 in P2_1/c, COD 4330572", "rev-vdW-DF2": 123.0, "r²SCAN-D4": 132.4, "r²SCAN+rVV10": 159.9, "PBE0-D4": 112.1}, {"member": "Cu(C5H2F7N2)2 in P2_1/c, COD 4330575", "rev-vdW-DF2": 116.7, "r²SCAN-D4": 122.8, "r²SCAN+rVV10": 146.2}, {"member": "Cu(C5H2F7N2)2 in P4_2/n, COD 4330577", "rev-vdW-DF2": 111.1, "r²SCAN-D4": 119.1, "r²SCAN+rVV10": 140.9, "PBE0-D4": 107.6}], "agreement": {"margin": 2.0, "all methods": {"on_each_member's_sign": {"agree": 4, "disagree": 0}, "on_each_pair's_order": {"agree": 5, "disagree": 0, "too_close_to_tell": 1}}, "r²SCAN-D4 against rev-vdW-DF2": {"on_each_member's_sign": {"agree": 4, "disagree": 0}, "on_each_pair's_order": {"agree": 5, "disagree": 0, "too_close_to_tell": 1}, "mean_difference": 7.47, "mean_absolute_difference_as_percent_of_the_mean_size": 6.4, "mean_absolute_difference_in_changes_between_members_as_percent_of_their_mean_size": 31.3}, "r²SCAN+rVV10 against rev-vdW-DF2": {"on_each_member's_sign": {"agree": 4, "disagree": 0}, "on_each_pair's_order": {"agree": 5, "disagree": 0, "too_close_to_tell": 1}, "mean_difference": 31.5, "mean_absolute_difference_as_percent_of_the_mean_size": 26.9, "mean_absolute_difference_in_changes_between_members_as_percent_of_their_mean_size": 60.8}, "PBE0-D4 against rev-vdW-DF2": {"on_each_member's_sign": {"agree": 2, "disagree": 0}, "on_each_pair's_order": {"agree": 1, "disagree": 0}, "mean_difference": -7.2, "mean_absolute_difference_as_percent_of_the_mean_size": 6.2, "mean_absolute_difference_in_changes_between_members_as_percent_of_their_mean_size": 62.2}}}, {"quantity": "the temperature at which the crystal's vapour pressure is 133 Pa, in K", "methods_and_checks": ["Plane-wave PAW DFT in VASP 6.6.1, at 520 eV, without spin–orbit coupling. rev-vdW-DF2 relaxed the crystal, with its cell and in its starting symmetry unless a mode at Γ proved clearly unstable, and the free molecule. r²SCAN-D4, r²SCAN+rVV10 and, in all but the dearest crystals, PBE0-D4 are single points on those structures. The compound is taken to stay this crystal and to evaporate whole: melting, other crystal forms, the loss of a ligand and decomposition weren't calculated, so a value doesn't show that it can be sublimed. Every method shares rev-vdW-DF2's harmonic vibrations. The crystal has no thermal expansion or disorder, which overstates the entropy of sublimation and the pressure. The gas is ideal, with one conformer and any mirror image. Above its melting point the real pressure is the liquid's, which is lower. In a check against measurements, rev-vdW-DF2 met our marks for enthalpies and temperatures, but missed our mark for changes between like compounds. They're mostly halides, carbonyls, cyclopentadienyls and β-diketonates, with no amide or alkoxide. Some vibrations, single points and gases' shapes were redone after its first scores. On 69 measured crystals the enthalpy's mean error was 13% in rev-vdW-DF2, 13% in r²SCAN-D4, 19% in r²SCAN+rVV10 and 11% in PBE0-D4, with biases of +8%, +3%, +17% and +3%. Part of that is the measurements', as two of one compound differ by 13% on average, in the 39 that have several. In rev-vdW-DF2 the change between 92 like pairs was off by 14 kJ/mol (81% of its mean size), with the right sign in 40 of the 53 changes of 10 kJ/mol or more. On 29, the kelvins at which a measured pressure is reached were off by 8%, 12%, 8% and 12%, in that order of methods, and the pressures by a mean 1.0, 1.6, 1.0 and 1.7 powers of ten. For the 16 metal-organics, hypothetical packings included, log10 of the calculated pressure over the measured one averaged +1.2, +1.9, +0.1 and +2.4, and 9 M(acac)3's entropies of sublimation were 12 to 20% too high, which r²SCAN+rVV10's high enthalpies offset. Hypothetical packings were off by 24% in 25 enthalpies and 15% in 6 temperatures, in rev-vdW-DF2. The worst temperature, ZrBr4's, was off by -44%."], "members": [{"member": "Cu(C5H2F7N2)2 in P-1, COD 4330574", "rev-vdW-DF2": 382.0, "r²SCAN-D4": 404.0, "r²SCAN+rVV10": 485.0}, {"member": "Cu(C5H2F7N2)2 in P2_1/c, COD 4330572", "rev-vdW-DF2": 377.0, "r²SCAN-D4": 407.0, "r²SCAN+rVV10": 496.0, "PBE0-D4": 342.0}, {"member": "Cu(C5H2F7N2)2 in P2_1/c, COD 4330575", "rev-vdW-DF2": 384.0, "r²SCAN-D4": 406.0, "r²SCAN+rVV10": 487.0}, {"member": "Cu(C5H2F7N2)2 in P4_2/n, COD 4330577", "rev-vdW-DF2": 391.0, "r²SCAN-D4": 421.0, "r²SCAN+rVV10": 503.0, "PBE0-D4": 378.0}], "agreement": {"margin": 5.0, "all methods": {"on_each_member's_sign": {"agree": 4, "disagree": 0}, "on_each_pair's_order": {"agree": 3, "disagree": 1, "too_close_to_tell": 2}}, "r²SCAN-D4 against rev-vdW-DF2": {"on_each_member's_sign": {"agree": 4, "disagree": 0}, "on_each_pair's_order": {"agree": 3, "disagree": 0, "too_close_to_tell": 3}, "mean_difference": 26.0, "mean_absolute_difference_as_percent_of_the_mean_size": 6.8, "mean_absolute_difference_in_changes_between_members_as_percent_of_their_mean_size": 72.7}, "r²SCAN+rVV10 against rev-vdW-DF2": {"on_each_member's_sign": {"agree": 4, "disagree": 0}, "on_each_pair's_order": {"agree": 3, "disagree": 1, "too_close_to_tell": 2}, "mean_difference": 109.0, "mean_absolute_difference_as_percent_of_the_mean_size": 28.5, "mean_absolute_difference_in_changes_between_members_as_percent_of_their_mean_size": 129.5}, "PBE0-D4 against rev-vdW-DF2": {"on_each_member's_sign": {"agree": 2, "disagree": 0}, "on_each_pair's_order": {"agree": 1, "disagree": 0}, "mean_difference": -24.0, "mean_absolute_difference_as_percent_of_the_mean_size": 6.2, "mean_absolute_difference_in_changes_between_members_as_percent_of_their_mean_size": 157.1}}}]}